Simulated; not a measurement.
{"formula": "NaLiGe2Cl6", "space_group": "R3", "property": "refractive index and optical absorption", "method": {"name": "r²SCAN+rVV10 by independent particles, moved to HSE06's gap, without excitons, local fields, phonons or spin–orbit coupling", "program": "dft", "known_error": "In our tests on 54 crystals with direct gaps over 1.2 eV, it missed the refractive index measured below the gap by 3% on average, while Abbe numbers were about a quarter too high, and absorption near the edge was often only half the measured."}, "notes": ["The onsets rest on HSE06's gap, which is too narrow in such halides, and leave out excitons, which lower a real edge and so take back part of that error. In our tests on five, that gap lay from 1.5 eV under the measured edge of absorption to 0.3 above it.", "If this is a halide perovskite, its gap with the coupling is far too narrow: in our tests by 0.5 eV with germanium, and in static cubic cells by 1.1 to 2.1 with tin and 1.5 with lead.", "The remaining notes are on the crystal's structure and ground state.", "The gap of a halide in r²SCAN+rVV10 is typically 25 to 35% too narrow, by our tests."], "values": {"refractive_index_at_long_wavelengths": 1.83, "electronic_permittivity": 3.35, "refractive_index_at_589_nm": 1.88, "refractive_index_at_589_nm_by_polarisation": {"across c": 1.89, "along c": 1.86}, "birefringence_at_long_wavelengths": 0.024, "birefringence_at_589_nm": 0.029, "abbe_number": 24, "onset_of_direct_absorption_at_1_per_μm_eV": 4.65, "onset_above_band_gap_eV": 0.06, "onset_of_direct_absorption_at_10_per_μm_eV": 4.88, "direct_absorption_at_589_nm_per_μm": 0, "efficiency_of_an_ideal_solar_cell_0.5_μm_thick_by_direct_absorption_percent": 0.0}, "structure": {"cell": {"a": 6.87, "c": 19.2}, "sites": [["Na", "3a", 0, 0, 0], ["Li", "3a", 0, 0, 0.4973], ["Ge", "3a", 0, 0, 0.1739], ["Ge", "3a", 0, 0, 0.668], ["Cl", "9b", 0.02, 0.4127, 0.7695], ["Cl", "9b", 0.0335, 0.6209, 0.262]], "relaxed_in": "r²SCAN+rVV10", "starting_structure": "a calculated one from the Alexandria database"}, "ground_state": {"method": "r²SCAN+rVV10", "program": "dft", "energy_above_hull_meV_per_atom": 30, "magnetic_order": "none"}, "notes_on_the_results": {"notes": ["Every transition is moved up by 0.64 eV, which makes the least direct gap 4.65 eV, as in HSE06. The band gap in HSE06 is 4.60 eV, and without phonons nothing is absorbed between the two.", "The transition across r²SCAN+rVV10's least direct gap, at Γ, is allowed: its Kane energy 2|p|²/m is 2.23 eV, as a mean over polarisations (3.3 across c and 0.00 along c). That is summed over the 2 transitions within about 0.03 eV of the lowest.", "Some polarisation reaches 1 per μm at 4.65 eV, and at 4.84 eV all of them do, a spread of 0.19 eV. By axis, it is first reached at 4.65 eV across c and 4.84 eV along c.", "Up to 12 eV, the mean ε₂, smoothed by 0.1 eV, has peaks of 4.0 at 5.5 eV, 4.1 at 6.6 eV and 3.9 at 7.9 eV."]}, "run_times": {"this_property": ["HSE06 single point with band energies (10 atoms, 25 k-points, bands at 4 k-points): 13 s on 16 vCPUs (Intel Xeon).", "r²SCAN+rVV10 single point with independent-particle optics (10 atoms, 4×4×4 k-mesh, 89 bands, k·p interpolation between the k-points): 42 s on 4 vCPUs (Intel Xeon).", "r²SCAN+rVV10 single point with independent-particle optics (10 atoms, 4×4×4 k-mesh, 1 k-point for the optics, 24 empty bands): 64 s on 4 vCPUs (Intel Xeon).", "Together these used 11 vCPU-minutes."]}}